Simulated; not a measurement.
{"formula": "Mo4Ni2C", "space_group": "Fd-3m", "property": "Raman spectrum", "method": {"name": "harmonic modes at Γ, from force constants by perturbation theory in r²SCAN", "program": "The DFT code, with our own scripts for the modes and their symmetries", "known_error": "In our tests on 8 metals, half of 23 measured Raman lines were met within 2.1%, but three were 13 to 15% off."}, "notes": ["The lines' areas aren't calculated.", "The k-points can move a metal's low modes far: in our tests a denser mesh raised one by half in one metal, and made a large imaginary one real in another."], "caution": "Some of these results are doubtful; see the notes after them.", "values": {"lines_allowed_by_symmetry": 9, "strongest_line_cm-1": null, "strongest_line_percent_of_area": null, "strongest_line_efficiency_1e-9_per_cm_per_sr": null, "total_efficiency_1e-9_per_cm_per_sr": null, "lines": [{"frequency_cm-1": 138, "symmetry": "T2g", "kinetic_energy_and_motion": "Mo 63%, Ni 37%"}, {"frequency_cm-1": 154, "symmetry": "Eg", "kinetic_energy_and_motion": "Mo 95%"}, {"frequency_cm-1": 155, "symmetry": "T2g", "kinetic_energy_and_motion": "Mo 83%, Ni 17%"}, {"frequency_cm-1": 161, "symmetry": "A1g", "kinetic_energy_and_motion": "Mo 93%"}, {"frequency_cm-1": 218, "symmetry": "T2g", "kinetic_energy_and_motion": "Ni 52%, Mo 48%"}, {"frequency_cm-1": 246, "symmetry": "A1g", "kinetic_energy_and_motion": "Ni 93%"}, {"frequency_cm-1": 247, "symmetry": "Eg", "kinetic_energy_and_motion": "Ni 95%"}, {"frequency_cm-1": 258, "symmetry": "T2g", "kinetic_energy_and_motion": "Ni 50%, Mo 50%"}, {"frequency_cm-1": 260, "symmetry": "T2g", "kinetic_energy_and_motion": "Mo 57%, Ni 43%"}], "optical_modes_by_where_symmetry_allows_them": {"Raman": "2A1g + 2Eg + 5T2g", "infrared": "8T1u", "neither Raman nor infrared": "4A2u + 4Eu + 3T1g + 5T2u"}}, "structure": {"origin_choice": 2, "cell": {"a": 11.235}, "sites": [["Mo", "16c", 0, 0, 0], ["Mo", "48f", 0.4353, 0.125, 0.125], ["Ni", "32e", 0.2073, 0.2073, 0.2073], ["C", "16d", 0.5, 0.5, 0.5]], "relaxed_in": "r²SCAN", "starting_structure": "a calculated one from the Materials Project"}, "ground_state": {"method": "r²SCAN", "program": "dft", "energy_above_hull_meV_per_atom": 0, "magnetic_order": "none"}, "notes_on_the_results": {"notes": ["In r²SCAN the crystal has no gap, so any laser would be in resonance.", "A separate calculation of its harmonic spectrum, by frozen waves, found no imaginary mode at its own wavevectors."]}, "run_times": {"this_property": ["r²SCAN DFPT Γ-point phonons with their ground state (28 atoms, 7×7×7 k-mesh): 3.7 h on 16 vCPUs (AMD EPYC)."]}}